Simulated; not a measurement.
{"formula": "NbO", "space_group": "Pm-3m", "property": "dilute substitutional solute", "of": {"solute": "Sn"}, "method": {"name": "r²SCAN supercell, relaxed in a fixed cell and corrected for its strain", "program": "dft", "known_error": "In pure non-magnetic metals, plain r²SCAN missed 22 measured heats of solution by 0.13 eV on average and up to 0.5, 32 changes of volume by 0.6 Å³ and up to 3.8, with transition metals' the worst, and 18 bindings with a vacancy by 0.07 eV and up to 0.2, and all three heats at saturation were 0.3 to 0.7 eV too high; no compound was checked."}, "notes": ["One atom of Sn took the place of one of Nb or O in a supercell of 54 atoms that repeats every 9.4 Å, and the atoms were relaxed in the fixed cell. Each of two unlike sites was calculated."], "values": {"replaces": "Nb", "heat_of_solution_from_its_element_eV": 2.77, "chemical_potential_of_the_replaced_atom_for_that_heat_from_its_element_eV": -0.38, "heat_of_solution_at_saturation_eV": 2.77, "change_of_volume_Å3_per_solute_atom": 6.6, "strongest_binding_with_a_neighbouring_vacancy_eV": 1.32, "that_vacancy_is_of": "O"}, "structure": {"cell": {"a": 4.217}, "sites": [["Nb", "3c", 0, 0.5, 0.5], ["O", "3d", 0.5, 0, 0]], "relaxed_in": "r²SCAN", "starting_structure": "a measured one from the Crystallography Open Database"}, "ground_state": {"method": "r²SCAN", "program": "dft", "energy_above_hull_meV_per_atom": 0, "magnetic_order": "none"}, "notes_on_the_results": {"notes": ["Its heat of solution on Nb is 2.77 eV, counted from grey Sn (space group Fd-3m). That is for the growth of the host that favours the solute most, with a chemical potential, counted from the element at 0 K, of −0.38 eV for Nb, in equilibrium with solid Nb₂O₃ (structure by analogy). The heat would be 4.35 eV on O, in the growth that favours each. So those differences needn't be site preferences. The Sn prefers the site of Nb to that of O by 1.96 eV where the host is grown poorest in Nb, and the site of Nb to that of O by 1.21 eV where it is poorest in O. None of the compounds of Sn that were calculated would form first in that growth, so the heat at saturation is the same. The higher the heat at saturation, the less dissolves. r²SCAN puts grey tin about 0.1 eV too low beside the metal, which raises a heat that is counted from it.", "With the Sn on Nb, relaxing moves the nearest atoms: 4 O by 0.18 Å outwards. The Sn stays on the site, and as nearest neighbours has 4 O at 2.29 Å. By the cell's stress and the host's bulk modulus, each atom of Sn would swell the crystal by 6.6 Å³, or 53% of a mean atom's volume. For the fixed cell's strain, 0.03 eV has been taken off its energy there. This state has no moments, and no run started with one on the solute.", "On O the Sn would change the volume by +0.2 Å³, ends 1.93 Å off the site, and has 5 O at 2.69 to 2.82 Å and 11 Nb at 2.85 to 3.04 Å.", "Its binding energy with a vacancy of O at 2.11 Å is 1.32 eV, so they attract. There the Sn, which is on Nb, moves 0.41 Å towards the empty site, which is 20% of the way. With other neighbours it is 0.36 eV for Nb at 2.98 Å. Each is counted from the solute and the vacancy in cells of their own, with every cell corrected for its strain. A lone vacancy takes 1.19 eV on Nb and 2.02 eV on O, in the growth for which the heat of solution is given. The vacancies' order may differ at other chemical potentials. No other form of a vacancy was sought, such as one in which another element's atom has moved in or two neighbours have bonded, and that can be much cheaper. A vacancy of O is rare on its own, as it takes over 0.3 eV more than the cheapest. But at its best place beside the Sn it's cheaper than any lone vacancy, and no other there is over 0.3 eV cheaper still, so its binding counts.", "No run began with the Sn between the atoms, but from the site of O it moved to such a place. So the figures for that site are really for an interstitial atom together with a vacancy, and an interstitial place may be the cheapest of all. Each cell without a vacancy was relaxed again after the Sn had been pushed 0.3 Å off its place, so that no symmetry could hold it. That lowered the cell's energy by 3.38 eV for the lone Sn on O, and the results above are for that form. The cells with a vacancy kept their starting symmetry. A lower form may still have been missed. Zero-point motion and the entropy of vibrations are left out."]}, "run_times": {"this_property": ["Choice of a supercell: 3 s on 16 vCPUs (Intel Xeon).", "r²SCAN single point, 15 runs: from 18 s (6 atoms, 1,944 k-points) to 3.5 min (53 atoms, 6×6×6 k-mesh) on 16 vCPUs (AMD EPYC), summing to 22 min.", "r²SCAN relaxation in a fixed cell, 12 runs (3×3×3 k-mesh): from 28 s (54 atoms, 4 steps) to 56 s (53 atoms, 7 steps) on 16 vCPUs (AMD EPYC), summing to 8.6 min.", "r²SCAN relaxation in a fixed cell, 3 runs (54 atoms, 3×3×3 k-mesh): from 2.2 min (6 steps) to 4.1 min (13 steps) on 16 vCPUs (Intel Xeon), summing to 9.4 min.", "r²SCAN single point (54 atoms, 3×3×3 k-mesh, spin-polarised): 4.2 min on 4 vCPUs (Intel Xeon).", "r²SCAN single point (54 atoms, 6×6×6 k-mesh): 8.3 min on 16 vCPUs (Intel Xeon).", "Together these used 13 vCPU-hours.", "Its runs, timed or not, include those on the perfect crystal, but not any shared ones behind its elements' energies and its competing phases."]}}